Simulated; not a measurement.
{"property": "core-level binding energies and their shifts (XPS)", "surface": "fluorinated bixbyite Y₂O₃(111), with 3.1 bridging F per nm²", "species": "SiMe3Cl (chlorotrimethylsilane), after a reaction on the surface. It is split into C3H9Si (bonded to the surface's O) and Cl (bonded to the surface's Y). Within the adsorbate 1 Si–Cl bond opened. Within the slab 1 Y–F bond opened and 1 Y–F bond formed.", "structure_from": "r²SCAN+rVV10 in our DFT code relaxed it, after a search with a learned potential. That search was for the whole adsorbate and met this product on the way, so other products may lie lower, and the barrier to it wasn't calculated. In that functional it lies at -2.12 eV from the clean slab and the free adsorbate.", "series": ["Core levels of the products of the adsorption of trimethylsilyl compounds, Me3SiX, on fluorinated bixbyite Y₂O₃(111), with 3.1 bridging F per nm², changing the group X", "Core levels of the products of the adsorption of the methylchlorosilanes on fluorinated bixbyite Y₂O₃(111), with 3.1 bridging F per nm², changing the number of Cl", "Core levels of the products of the adsorption of SiMe3Cl on fluorinated crystalline oxides, changing the oxide", "Core levels of the products of the adsorption of SiMe3Cl on bixbyite Y₂O₃(111), changing how the surface is ended"], "slab": "The slab was cut from the bulk crystal, with 3 trilayers, of which the lowest is held. Some of the top layer's O were each exchanged for two F, at places that were sought with the learned potential PET-MAD and ranked in r²SCAN+rVV10. Its back has the same ending, which is held too. Here its cell has 12 F, 66 O, 48 Y, Si, 3 C, 9 H and Cl in all, on 1.94 nm², which makes 0.52 of the added species per nm².", "definition": "A binding energy is the energy that takes one electron out of that atom's core shell, with the other electrons relaxed and the nuclei held, as in the main line of an X-ray photoelectron spectrum (XPS). It counts from the clean face's vacuum level, with the substrate's own lines held where they are on the clean face, as spectra are aligned in practice. A measured spectrum counts from the sample's Fermi level, and so lies several eV lower, so it's the distances between the lines here, the substrate's included, that compare with one. A shift is this line less the other, so that a positive one is a higher binding energy. Its initial-state part is the change in the depth of the shell's Kohn–Sham level without a hole, and its final-state part is the rest, which is negative where the hole is better screened. Satellites, multiplets and vibrations are left out.", "method": "Plane-wave PAW DFT in VASP 6.6.1, in r²SCAN, HSE06 and PBEsol, all on that one structure, with a cutoff of 450 eV, real-space projectors, Gaussian smearing of 0.05 eV, the Γ point, and the Coulomb kernel cut off across the vacuum. The PAW files are F, O, Y_sv, Si_GW, C, H and Cl_GW. Each energy is the difference of two self-consistent total energies, with and without the hole (ΔSCF). The hole is spherical and has no spin, and the rest of the core is frozen. The runs have no spin. The electron leaves the slab. Our own classical correction turns the thin slab, with a hole in every cell, into a thick solid with one hole. It treats the hole as a charge in a layered dielectric (after Komsa and Pasquarello, Phys. Rev. Lett. 110, 095505, 2013), whose permittivity is the slab's own answer to a field in r²SCAN. With a hole the bands' fillings are held, with few or no empty bands, so VASP's warnings of too few bands and of their order are expected. The energy is minimised until a step gains under 3 meV, or for at most 16 steps (twice, if those still gain over 30), in PBEsol from the ground state's orbitals, and then in each other functional from the last one's. That aims at the state which grows out of the ground state, though where the hole pulls an empty level down, electrons can drift into it. Charges are Bader's, from critic2, and count the hole's own. They're only a rough guide to a shift, since a hole makes its atom's basin swell, and the border between two atoms of one element moves easily. So a species' gain of Bader electrons overstates what the hole draws from the slab, most of all where its atom is bonded to the surface. A bond here is a distance within about 0.4 Å of the sum of two covalent radii. For H that is 0.3 Å, so a line's fragment may be named without an H that bridges to the surface.", "scale": "The calculation gives only differences, so each functional is made to match one measured line of each element, which no shift depends on: Si 2p3/2 at 107.1 eV in SiH4 gas (our estimate from the 107.3 eV that Ozaki et al., 2016 give for Si 2p, which we take for the doublet's centre); Cl 2p3/2 at 207.39 eV in HCl gas (as given by Beach, 1985); C 1s at 290.84 eV in CH4 gas (as given by Wang and Chong, 2025); Y 3d5/2 at 155.8 eV from the Fermi level in yttrium (as given by the X-Ray Data Booklet), with HSE06 made to match r²SCAN on YCp3 gas instead; O 1s at 539.9 eV in H2O gas (as given by Ozaki et al., 2016); F 1s at 694.31 eV in HF gas (as given by Beach, 1985). ", "known_errors": "Our lab check was on OH, water and small molecules on oxides, half of them on TiO₂. r²SCAN missed 14 measured shifts between two lines of one element in one sample by 0.30 eV on average, or 11% of their mean size (HSE06 by 0.31 eV and PBEsol by 0.29 eV), and by 1.1 at most, and had the right sign in 14 of the 14 of 0.2 eV or more. It missed 4 distances between lines of unlike elements by 0.34 eV on average, or 0.16% (HSE06 by 0.26 eV and PBEsol by 0.53 eV), and by 0.5 at most. That met our own marks. It had no case like this one, with such a species on this sort of substrate, so these values' errors may be larger. A transition metal's own line in a compound is less sure: r²SCAN missed 6 measured shifts of Ti, Cr, Fe and Co between gases by 0.45 eV on average, or 18% (HSE06 by 0.30 eV). The scale of Y is set in a metallic crystal, and carries over to other materials less well. On such scales r²SCAN's binding energies of gases were off from measurements by -0.1 to +0.1 eV for Sn, -1.2 to -0.3 eV for Ti, -1.1 to -0.3 eV for Cr, +0.3 to +0.4 eV for Fe and +0.2 to +0.9 eV for Co (at most 0.3%), and no other element was tested. A distance between such a line and another element's has that error too, and shifts between like compounds should be surer. On the molecules by which we chose the PAW files, r²SCAN's shifts differed on average from those of all-electron PySCF, whose whole core relaxes, by 0.18 eV for Si (7%; 6 molecules; 0.11 eV in the final-state part alone), 0.09 eV for Cl (3%; 7 molecules; 0.03 eV in the final-state part alone), 0.05 eV for C (1%; 10 molecules; 0.03 eV in the final-state part alone), 0.01 eV for Y (1%; 3 molecules; 0.03 eV in the final-state part alone), 0.03 eV for O (2%; 8 molecules; 0.05 eV in the final-state part alone) and 0.03 eV for F (3%; 8 molecules; 0.01 eV in the final-state part alone). In tests on a few insulators and semiconductors, a line moved by 0.03 eV on average and 0.16 at most with the holes twice as far apart, at the same coverage (21 holes, in PBEsol); by 0.03 eV on average and 0.10 at most with a thicker slab (9 holes, in PBEsol); by 0.01 eV on average and 0.08 at most with a finer k-mesh (15 holes, in PBEsol); by 0.03 eV on average and 0.13 at most with a cutoff of 600 eV and exact projectors (9 holes, in r²SCAN). Between our thin slabs of one compound, the distance of the substrate's own lines from each other varies by up to about 0.4 eV (0.7 in SrTiO₃). No shift of a surface species from a free molecule was checked against measurements, and such a one also has the error of the face's vacuum level. The lines are for this coverage, and include the field of the species in the other cells. In three PBEsol tests outside metals, a quarter of the coverage moved a line by 0.14 to 0.37 eV, or 14 to 27% of the species' change to the vacuum level. A line also depends on its structure: bonds 0.02 Å shorter moved one molecule's Hf 4f by 0.22 eV.", "not_calculated": "The lines of 1 further sort of atom in or beside the species.", "substrate": {"about": "Its own lines are of a hole on one atom near the clean slab's middle, which is only 4 Å under its outermost atoms, moved by their initial-state shifts to the mean of that element's atoms there.", "binding_energy_eV": {"Y 3d5/2": {"r²SCAN": 160.91, "HSE06": 161.03, "PBEsol": 160.84}, "O 1s": {"r²SCAN": 533.97, "HSE06": 533.92, "PBEsol": 534.22}}, "standard_deviation_of_those_atoms'_levels_in_r²SCAN_eV": {"Y": 0.19, "O": 0.12}, "electronic_permittivity_in_the_slab's_middle_in_r²SCAN": 3.8, "change_of_the_vacuum_level_from_the_clean_face's_in_r²SCAN_eV": -0.01}, "lines": [{"line": "Si 2p3/2", "atom": "Si1", "which_is": "Si in C3H9Si, bonded to 3 C, and to O of the surface", "atoms_like_it_with_itself": 1, "bond_lengths_ang": {"C": [1.85, 1.87, 1.87], "surface O": [1.67]}, "height_over_the_clean_face's_outermost_heavy_atom_ang": 1.5, "binding_energy_eV": {"r²SCAN": 105.86, "HSE06": 105.91, "PBEsol": 105.81}, "shifts": [{"from": "free SiMe3Cl's Si bonded to 3 C and Cl", "eV": {"r²SCAN": -1.05, "HSE06": -1.04, "PBEsol": -1.08}, "initial-state_part_in_r²SCAN_eV": -0.16, "final-state_part_in_r²SCAN_eV": -0.89}], "in_r²SCAN": {"bader_charge_without_and_with_the_hole_e": [2.9, 2.22], "species'_gain_of_bader_electrons_with_the_hole": 0.26, "correction_for_the_hole's_images_already_included_eV": 1.94}}, {"line": "Cl 2p3/2", "atom": "Cl2", "which_is": "Cl, bonded to 2 Y of the surface", "atoms_like_it_with_itself": 1, "bond_lengths_ang": {"surface Y": [2.71, 2.9]}, "height_over_the_clean_face's_outermost_heavy_atom_ang": 0.8, "binding_energy_eV": {"r²SCAN": 202.93, "HSE06": 202.91, "PBEsol": 203.0}, "shifts": [{"from": "free SiMe3Cl's Cl bonded to Si", "eV": {"r²SCAN": -2.39, "HSE06": -2.39, "PBEsol": -2.33}, "initial-state_part_in_r²SCAN_eV": -1.02, "final-state_part_in_r²SCAN_eV": -1.37}], "in_r²SCAN": {"bader_charge_without_and_with_the_hole_e": [-0.8, 0.0], "species'_gain_of_bader_electrons_with_the_hole": 0.18, "correction_for_the_hole's_images_already_included_eV": 1.8}}, {"line": "C 1s", "atom": "C3", "which_is": "C in C3H9Si, bonded to 3 H and Si", "atoms_like_it_with_itself": 1, "bond_lengths_ang": {"H": [1.09, 1.09, 1.09], "Si": [1.85]}, "height_over_the_clean_face's_outermost_heavy_atom_ang": 2.1, "binding_energy_eV": {"r²SCAN": 288.97, "HSE06": 289.01, "PBEsol": 289.0}, "shifts": [{"from": "free SiMe3Cl's C bonded to 3 H and Si", "eV": {"r²SCAN": -1.18, "HSE06": -1.16, "PBEsol": -1.2}, "initial-state_part_in_r²SCAN_eV": -0.2, "final-state_part_in_r²SCAN_eV": -0.98}], "in_r²SCAN": {"bader_charge_without_and_with_the_hole_e": [-0.78, -1.44], "species'_gain_of_bader_electrons_with_the_hole": 0.12, "correction_for_the_hole's_images_already_included_eV": 1.99}}, {"line": "C 1s", "atom": "C4", "which_is": "C in C3H9Si, bonded to 3 H and Si", "atoms_like_it_with_itself": 2, "bond_lengths_ang": {"H": [1.09, 1.09, 1.1], "Si": [1.87]}, "height_over_the_clean_face's_outermost_heavy_atom_ang": 2.2, "binding_energy_eV": {"r²SCAN": 289.4, "HSE06": 289.44, "PBEsol": 289.41}, "shifts": [{"from": "free SiMe3Cl's C bonded to 3 H and Si", "eV": {"r²SCAN": -0.75, "HSE06": -0.73, "PBEsol": -0.79}, "initial-state_part_in_r²SCAN_eV": 0.19, "final-state_part_in_r²SCAN_eV": -0.94}], "in_r²SCAN": {"bader_charge_without_and_with_the_hole_e": [-0.82, -1.42], "species'_gain_of_bader_electrons_with_the_hole": 0.11, "correction_for_the_hole's_images_already_included_eV": 2.0}}, {"line": "Y 3d5/2", "atom": "Y5", "which_is": "surface Y bonded to 5 O, and to Cl of the species", "atoms_like_it_with_itself": 1, "bond_lengths_ang": {"O": [2.25, 2.25, 2.28, 2.28, 2.31], "species Cl": [2.71]}, "height_over_the_clean_face's_outermost_heavy_atom_ang": -1.5, "binding_energy_eV": {"r²SCAN": 161.11, "HSE06": 161.22, "PBEsol": 161.0}, "shifts": [{"from": "the substrate's own line", "eV": {"r²SCAN": 0.2, "HSE06": 0.19, "PBEsol": 0.17}, "initial-state_part_in_r²SCAN_eV": 0.2, "final-state_part_in_r²SCAN_eV": 0.0}], "in_r²SCAN": {"bader_charge_without_and_with_the_hole_e": [2.19, 2.49], "correction_for_the_hole's_images_already_included_eV": 1.63}}, {"line": "O 1s", "atom": "O6", "which_is": "surface O bonded to 3 Y, and to Si of the species", "atoms_like_it_with_itself": 1, "bond_lengths_ang": {"Y": [2.42, 2.43, 2.47], "species Si": [1.67]}, "height_over_the_clean_face's_outermost_heavy_atom_ang": -0.2, "binding_energy_eV": {"r²SCAN": 535.92, "HSE06": 535.9, "PBEsol": 535.99}, "shifts": [{"from": "the substrate's own line", "eV": {"r²SCAN": 1.94, "HSE06": 1.99, "PBEsol": 1.77}, "initial-state_part_in_r²SCAN_eV": 1.32, "final-state_part_in_r²SCAN_eV": 0.62}], "in_r²SCAN": {"bader_charge_without_and_with_the_hole_e": [-1.6, -0.93], "correction_for_the_hole's_images_already_included_eV": 1.8}}, {"line": "F 1s", "atom": "F7", "which_is": "surface F bonded to 3 Y", "atoms_like_it_with_itself": 1, "bond_lengths_ang": {"Y": [2.38, 2.41, 2.43]}, "height_over_the_clean_face's_outermost_heavy_atom_ang": 0.3, "binding_energy_eV": {"r²SCAN": 688.27, "HSE06": 688.16, "PBEsol": 688.37}, "in_r²SCAN": {"bader_charge_without_and_with_the_hole_e": [-0.84, -0.05], "correction_for_the_hole's_images_already_included_eV": 1.74}}, {"line": "Y 3d5/2", "atom": "Y8", "which_is": "surface Y bonded to 4 O and 2 F, and to Cl of the species", "atoms_like_it_with_itself": 1, "bond_lengths_ang": {"O": [2.11, 2.19, 2.32, 2.55], "F": [2.43, 2.48], "species Cl": [2.9]}, "height_over_the_clean_face's_outermost_heavy_atom_ang": -0.9, "binding_energy_eV": {"r²SCAN": 161.63, "HSE06": 161.76, "PBEsol": 161.5}, "shifts": [{"from": "the substrate's own line", "eV": {"r²SCAN": 0.72, "HSE06": 0.73, "PBEsol": 0.67}, "initial-state_part_in_r²SCAN_eV": 0.65, "final-state_part_in_r²SCAN_eV": 0.07}], "in_r²SCAN": {"bader_charge_without_and_with_the_hole_e": [2.24, 2.55], "correction_for_the_hole's_images_already_included_eV": 1.65}}], "agreement_of_the_functionals": {"shifts_whose_sign_they_agree_on": 7, "shifts_whose_sign_they_disagree_on": 0, "their_mean_span": "0.07 eV, or 6% of the shifts' mean size"}, "clean_face's_top_atoms'_binding_energies_in_r²SCAN_eV": ["F bonded to 2 Y, 0.0 Å deep: 689.05", "Y bonded to 4 O and 2 F, 1.0 Å deep: 161.66", "O bonded to 3 Y, 0.5 Å deep: 533.51", "F bonded to 3 Y, 0.0 Å deep: 689.05", "F bonded to 3 Y, 0.2 Å deep: 690.03", "Y bonded to 5 O and F, 1.2 Å deep: 161.37", "Y bonded to 3 O and 3 F, 1.3 Å deep: 162.01", "Y bonded to 5 O, 1.1 Å deep: 160.96", "O bonded to 4 Y, 1.8 Å deep: 533.85"], "structure": {"about": "In Å, with z along the outward normal. The atoms with lines are numbered, and the rest of the species and the slab's nearest atoms follow.", "cell_ang": [[14.966, 0.0, 0.0], [-7.483, 12.961, 0.0], [0.0, 0.0, 22.0]], "atoms": ["Si1 0.00 0.00 0.00", "Cl2 -4.75 2.48 -0.73", "C3 -1.63 0.64 0.61", "C4 1.40 1.05 0.67", "Y5 -4.96 0.92 -2.94", "O6 0.10 0.05 -1.66", "F7 -5.38 5.29 -1.17", "Y8 -3.42 4.48 -2.36", "H -1.69 0.56 1.70", "H -1.78 1.69 0.36", "H -2.47 0.09 0.18", "H 2.39 0.67 0.39", "H 1.32 2.10 0.37", "H 1.38 1.04 1.76", "C 0.26 -1.78 0.52", "H 1.23 -2.19 0.21", "H 0.24 -1.86 1.61", "H -0.53 -2.44 0.14", "O -5.04 4.97 -3.63", "O -3.24 6.65 -2.15", "O -6.89 2.04 -3.25", "O -5.54 -1.24 -3.22", "O -5.17 0.85 -5.21", "O -3.04 -0.18 -2.38", "O -3.37 2.49 -3.54", "Y -5.30 7.26 -2.49", "F 3.74 -0.09 -1.43", "Y -7.05 4.35 -2.64", "Y 0.48 -2.18 -2.55", "Y 2.11 1.11 -2.52", "Y -1.62 1.29 -2.93", "F -1.38 3.26 -1.66", "F 2.14 3.35 -1.68", "O -1.41 5.18 -3.76", "O -1.48 -3.17 -2.19", "O -7.40 6.54 -2.45", "O 2.15 -0.79 -3.47", "O 2.19 -3.43 -2.19", "O 0.45 2.24 -3.69", "Y -3.45 2.18 -5.78", "Y -5.31 -1.36 -5.58", "Y -3.53 -2.29 -2.72"]}, "run_times": ["the ground state of a slab in VASP, in PBEsol and then r²SCAN and then HSE06, with its answer to a field (140 atoms): 7,446 s on 16 vCPUs (AMD EPYC).", "a core hole of a slab in VASP, in PBEsol and then r²SCAN and then HSE06, 8 runs (140 atoms): 3,049 to 6,317 s each on 16 vCPUs (AMD EPYC, Intel Xeon)."]}